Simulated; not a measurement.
{"formula": "NaP4N7", "space_group": "C2/c", "property": "band gap", "method": {"name": "HSE06, without phonons or spin–orbit coupling, but for the values that name the coupling", "program": "dft"}, "notes": ["HSE06's band edges were sought on its k-mesh, at points where the ground state's bands lie at or near their edges, and where its own levels pointed to a narrower gap. So a place that symmetry doesn't fix is usually taken from those bands, and is only rough.", "Coordinates of k are in the reciprocal axes of the conventional cell."], "values": {"band_gap_eV": 5.75, "gap_type": "indirect, but nearly direct", "valence_top_at": "Γ", "conduction_bottom_at": "near k = (0, 0.33, 0)", "least_direct_gap_eV": 5.77, "least_direct_gap_at": "near k = (0, 0.29, 0)", "band_gap_with_spin_orbit_eV": 5.75}, "structure": {"cell": {"a": 12.333, "b": 8.525, "c": 5.146, "beta": 102.67}, "sites": [["Na", "4e", 0, 0.2069, 0.25], ["P", "8f", 0.1225, 0.4188, 0.7864], ["P", "8f", 0.1724, 0.0771, 0.8015], ["N", "4e", 0, 0.521, 0.25], ["N", "8f", 0.1303, 0.0488, 0.07], ["N", "8f", 0.1425, 0.2491, 0.6881], ["N", "8f", 0.1845, 0.4515, 0.1081]], "relaxed_in": "r²SCAN", "starting_structure": "a calculated one from the Materials Project"}, "ground_state": {"method": "r²SCAN", "program": "dft", "energy_above_hull_meV_per_atom": 0, "band_gap_eV": 4.85, "magnetic_order": "none"}, "notes_on_the_results": {"notes": ["At their nearest, the two edges' k-points lie 0.24 Å⁻¹ apart.", "Spin–orbit coupling doesn't change the gap in r²SCAN on this structure, and so is taken not to change HSE06's."], "on_the_method": {"known_error": "In our tests on crystals other than halides to which it gave 4 to 6 eV, HSE06 missed 14 measured band gaps by 0.4 eV on average, nearly always too narrow, and 28 edges of absorption by as much, either way."}}, "run_times": {"this_property": ["HSE06 single point with band energies (24 atoms, 30 k-points, bands at 7 k-points): 30 s on 16 vCPUs (AMD EPYC).", "r²SCAN+SOC single point with band energies (24 atoms, 36 k-points, with a search for the band edges over many further k-points): 13 s on 16 vCPUs (AMD EPYC).", "Together these used 11 vCPU-minutes.", "Of these, the runs added for a study of the band edges with spin–orbit coupling (methods run: r²SCAN+SOC) used 3.5 vCPU-minutes.", "A calculation may also rest on runs that weren't added for it."]}}